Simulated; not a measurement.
{"property": "how strain changes a hop's barrier", "host": "silicon", "formula": "Si", "defect": "an interstitial Ta", "symbol": "Ta_i", "method": "Plane-wave PAW DFT, in a supercell of 256 sites with one k-point away from Γ, Gaussian smearing of 0.01 eV and no symmetry, at 0 K and without vibrations, dispersion or spin–orbit coupling. The starts are the lowest form and the highest saddle of the lowest path for long-range travel that a search with elastic bands had found in r²SCAN, without strain and with an older build. r²SCAN relaxed the atoms to 0.005 eV/Å without strain, and to 0.01 at each strain of the series. The saddle, to twice those forces, came from a minimum-mode search that tested its curvature and order once but not its ends, and was mostly followed by relaxations across that mode and our own Newton steps along it. HSE06 and PBEsol each moved the atoms again, without strain. Each method has its own lattice and elastic constants, and its cutoff's middle is 450 eV in r²SCAN, 390 eV in HSE06 and 390 eV in PBEsol. Each relaxed cell was searched for lower electronic states, with an open shell's net spin held. A strained one starts from the unstrained structure and magnetic order, so another form may come lower under strain. Dipoles come from the stress less the perfect supercell's, averaged over the defect's own symmetry. Charged formation energies have Kumagai and Oba's correction, with r²SCAN's static permittivity and its slope in the strain. Their dipoles take the band edge's own slope, in place of the program's estimated offset. A barrier is a plain difference of energies.", "known_error": "This kind missed its check against measurements. The main methods missed five measured migration volumes, all small, by 93% of their mean size on average. Only one was in a host with a gap, germanium, where r²SCAN has the right sign but over twice the size. No saddle's anisotropy was checked. A migration volume can depend on the supercell's size, mostly in oxides and Ge. In r²SCAN a larger supercell changed 13 of 77 migration volumes by over 10% and 0.5 Å³, with a median of 19% among those. Ten of them were among the 32 in oxides, and two among the five in Ge.", "definitions": "Strain and stress are positive in tension. The conventional cell's a lies along x and its b in the plane of x and y, and tensors are listed as xx, yy, zz, yz, xz and xy. The elastic dipole is minus the formation energy's slope in the strain, with the atoms' chemical potentials fixed. The relaxation volume is that energy's slope in the pressure, where 1 Å³ is 6.24 meV/GPa. It's the crystal's change of volume at a fixed number of sites. An atom's listed neighbours are only its nearest, and may leave out bonds that are over about a tenth longer. A charged defect's values depend on where its electrons go, and have the Fermi level tied to the valence band's top unless they name the conduction band. Where a strain splits either edge, dipoles and slopes take its mean. The barrier is the saddle's energy over the lowest form's, which needn't lie beside it, and leaves out the defect's formation. The migration dipole is the saddle's less the mean over the lowest form's orientations, and a positive migration volume means that pressure raises the barrier. Under biaxial strain the crystal is a film on the named plane with a free face, and under uniaxial stress a bar along the named direction with free sides, both by linear elasticity. Slopes are for the printed orientation under each equivalent plane or direction. The series takes at each sign the one that lowers the energy most, as if the defect could turn, and does so for the form and the saddle separately, so it gives the easiest copy of this hop, which needn't be enough for long-range travel. The barrier's slopes hold only while a strain splits the lowest form's orientations by less than kT.", "notes": ["This charge needn't be the stable one at a given Fermi level."], "host_crystal": {"space_group": "Fd-3m", "a_b_c_Å": {"r²SCAN": [5.444, 5.444, 5.444], "HSE06": [5.439, 5.439, 5.439], "PBEsol": [5.432, 5.432, 5.432]}, "volume_per_atom_Å3": {"r²SCAN": 20.17, "HSE06": 20.11, "PBEsol": 20.04}, "bulk_modulus_GPa": {"r²SCAN": 97, "HSE06": 98, "PBEsol": 94}, "elastic_constants_in_r²SCAN_GPa": {"C11": 168, "C12": 61, "C44": 81}, "band_gap_eV": {"r²SCAN": 0.77, "HSE06": 1.14, "PBEsol": 0.47}, "gap_under_pressure_meV_per_GPa": {"r²SCAN": -17.7, "HSE06": -17.8, "PBEsol": -18.8}}, "lowest_form": {"charge": 1, "net_spin_μB": 2, "structure_in_r²SCAN": {"point_group_within_0.04_Å": "3m", "in_words": "One Ta lies between the sites, with 4 Si at 2.45 to 2.49 Å and 6 Si at 2.75 to 2.81 Å. The largest moments, in μB, are 0.68 on Ta, 0.11 on Si, 0.11 on Si and 0.11 on Si.", "nearest_atoms_Å": ["Ta 0.00 0.00 0.00", "Si -1.41 1.41 -1.41", "Si -1.48 -1.42 1.42", "Si 1.42 1.48 1.42", "Si 1.42 -1.42 -1.48", "Si 0.01 -2.75 0.01", "Si 2.75 -0.01 0.01", "Si 0.01 -0.01 2.75", "Si 0.01 -0.02 -2.81", "Si -2.81 -0.01 0.01", "Si 0.01 2.81 0.01"]}, "Bader_charges_and_volumes_in_r²SCAN": "Ta +0.85 e and 16.2 Å³", "elastic_dipole_eV": {"r²SCAN": [5.3, 5.3, 5.3, -0.1, 0.1, -0.1], "HSE06": [5.4, 5.4, 5.4, 0.0, 0.0, 0.0], "PBEsol": [4.1, 4.1, 4.1, -0.4, 0.4, -0.4]}, "relaxation_volume_Å3": {"r²SCAN": 8.8, "HSE06": 8.9, "PBEsol": 7.1}, "relaxation_volume_with_the_Fermi_level_at_the_conduction_band_Å3": {"r²SCAN": 6.0, "HSE06": 6.1, "PBEsol": 4.1}}, "saddle": {"charge": 1, "net_spin_μB": 2, "structure_in_r²SCAN": {"point_group_within_0.04_Å": "-1", "in_words": "One Ta lies between the sites, with 6 Si at 2.47 to 2.56 Å. The host's other largest moves are Si by 0.31 Å, Si by 0.31 Å, Si by 0.30 Å and Si by 0.30 Å. The largest moments, in μB, are 1.13 on Ta.", "nearest_atoms_Å": ["Ta 0.00 0.00 0.00", "Si 0.59 2.25 -0.84", "Si -0.59 -2.25 0.84", "Si 2.24 0.60 0.89", "Si -2.24 -0.60 -0.89", "Si -0.80 0.77 -2.31", "Si 0.80 -0.77 2.31"]}, "elastic_dipole_eV": {"r²SCAN": [11.4, 14.3, 13.8, -4.1, 4.7, -2.2], "HSE06": [10.7, 14.7, 14.1, -4.1, 5.1, -2.1], "PBEsol": [11.4, 11.4, 12.0, -3.6, 3.6, -1.3]}, "relaxation_volume_Å3": {"r²SCAN": 21.8, "HSE06": 21.5, "PBEsol": 19.9}, "relaxation_volume_with_the_Fermi_level_at_the_conduction_band_Å3": {"r²SCAN": 18.9, "HSE06": 18.7, "PBEsol": 16.9}}, "hop": {"largest_moves_between_its_ends": "Ta by (-1.4, 1.4, 1.4) Å", "barrier_eV": {"r²SCAN": 2.33, "HSE06": 2.33, "PBEsol": 2.49}, "migration_dipole_eV": {"r²SCAN": [6.1, 8.9, 8.5, -4.1, 4.7, -2.2], "HSE06": [5.2, 9.3, 8.7, -4.1, 5.1, -2.1], "PBEsol": [7.3, 7.3, 7.9, -3.6, 3.6, -1.3]}, "migration_volume_Å3": {"r²SCAN": 13.0, "HSE06": 12.6, "PBEsol": 12.8}, "slopes_of_the_barrier": {"meV_per_%_of_biaxial_strain": {"(0 0 1)": {"r²SCAN": -88, "HSE06": -81, "PBEsol": -83}, "(0 1 0)": {"r²SCAN": -80, "HSE06": -70, "PBEsol": -94}, "(1 0 0)": {"r²SCAN": -130, "HSE06": -141, "PBEsol": -94}}, "meV_per_%_of_strain_under_uniaxial_stress": {"[1 1 0]": {"r²SCAN": -18, "HSE06": -16, "PBEsol": -24}, "[1 -1 0]": {"r²SCAN": -64, "HSE06": -60, "PBEsol": -53}, "[1 0 -1]": {"r²SCAN": 13, "HSE06": 22, "PBEsol": -5}, "[0 1 1]": {"r²SCAN": -17, "HSE06": -23, "PBEsol": -5}, "[1 0 1]": {"r²SCAN": -88, "HSE06": -87, "PBEsol": -82}, "[0 1 -1]": {"r²SCAN": -105, "HSE06": -109, "PBEsol": -82}}}, "classical_rates_with_an_assumed_prefactor_of_1e13_per_s": {"at_400_°C": {"log10_of_hops_per_s": {"r²SCAN": -4.4, "HSE06": -4.4, "PBEsol": -5.6}, "factor_at_1_GPa_of_pressure": {"r²SCAN": 0.25, "HSE06": 0.26, "PBEsol": 0.25}, "range_of_the_methods_in_decades": 1.2}, "at_1000_°C": {"log10_of_hops_per_s": {"r²SCAN": 3.8, "HSE06": 3.8, "PBEsol": 3.1}, "factor_at_1_GPa_of_pressure": {"r²SCAN": 0.48, "HSE06": 0.49, "PBEsol": 0.48}, "range_of_the_methods_in_decades": 0.6}}}, "agreement_of_the_methods": "Each of the defect's volumes and slopes has 3 methods. Of the 14 that aren't close to zero, they differ on the sign of 1 (the uniaxial slope for the barrier on [1 0 -1]), and their range is a median 22% of the largest size.", "series_in_r²SCAN": {"hydrostatic_pressure": {"volume_change_%": [-1.5, 0.0, 1.5], "pressure_GPa": [1.5, 0.0, -1.4], "lowest_form": {"mean_distance_from_Ta_to_its_4_nearest_Si_Å": [2.472, 2.479, 2.486]}, "saddle": {"mean_distance_from_Ta_to_its_6_nearest_Si_Å": [2.496, 2.505, 2.513]}, "barrier_eV": [2.447, 2.33, 2.211]}, "biaxial_strain_on_(0 0 1)_unless_another_is_named": {"strain_%": [-2.0, -1.0, 0.0, 1.0, 2.0], "stress_GPa": [-3.91, -1.9, 0.0, 1.78, 3.46], "volume_change_per_unit_strain": 1.27, "lowest_form": {"mean_distance_from_Ta_to_its_4_nearest_Si_Å": [2.468, 2.473, 2.479, 2.486, 2.492]}, "saddle": {"plane": ["(0 1 0)", "(0 1 0)", null, "(1 0 0)", "(1 0 0)"], "mean_distance_from_Ta_to_its_6_nearest_Si_Å": [2.48, 2.491, 2.505, 2.512, 2.519]}, "barrier_eV": [2.432, 2.391, 2.33, 2.188, 2.04]}, "uniaxial_stress_along_[1 1 0]_unless_another_is_named": {"strain_%": [-1.0, 0.0, 1.0], "stress_GPa": [-1.76, 0.0, 1.69], "volume_change_per_unit_strain": 0.59, "lowest_form": {"direction": ["[1 1 0]", null, "[1 -1 0]"], "mean_distance_from_Ta_to_its_4_nearest_Si_Å": [2.476, 2.479, 2.482]}, "saddle": {"direction": ["[1 0 -1]", null, "[0 1 -1]"], "mean_distance_from_Ta_to_its_6_nearest_Si_Å": [2.503, 2.505, 2.513]}, "barrier_eV": [2.307, 2.33, 2.224]}}, "run_times": ["r²SCAN relaxation and search for lower states of the perfect supercell, in the DFT code (256 atoms): 158 s on 16 vCPUs (AMD EPYC).", "r²SCAN relaxation and search for lower states, in the DFT code (257 atoms): 396 s on 16 vCPUs (AMD EPYC).", "r²SCAN relaxations and searches for lower states under strain of the perfect supercell, in the DFT code, 8 runs (256 atoms): 170 to 340 s each on 16 vCPUs (AMD EPYC).", "r²SCAN relaxations and searches for lower states under strain, in the DFT code (257 atoms): 2,738 s on 16 vCPUs (AMD EPYC).", "r²SCAN saddle search and search for lower states, in the DFT code (257 atoms): 4,480 s on 16 vCPUs (AMD EPYC).", "r²SCAN saddle searches and searches for lower states under strain, in the DFT code (257 atoms): 5,399 s on 16 vCPUs (AMD EPYC).", "HSE06 relaxation and search for lower states of the perfect supercell, in the DFT code (256 atoms): 30 s on one H200.", "HSE06 relaxation and search for lower states, in the DFT code (257 atoms): 47 s on one H200.", "HSE06 saddle search and search for lower states, in the DFT code (257 atoms): 95 s on one H200.", "PBEsol relaxation and search for lower states of the perfect supercell, in the DFT code (256 atoms): 60 s on 16 vCPUs (AMD EPYC).", "PBEsol relaxation and search for lower states, in the DFT code (257 atoms): 286 s on 16 vCPUs (AMD EPYC).", "PBEsol saddle search and search for lower states, in the DFT code (257 atoms): 387 s on 16 vCPUs (AMD EPYC)."]}